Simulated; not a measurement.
{"formula": "AsS5F", "space_group": "P1", "property": "phonon spectrum", "method": {"name": "harmonic phonons by finite displacements in r²SCAN+rVV10", "program": "Our DFT code for the forces and phonopy 4.13 for the interpolation, with our own scripts for the force constants and sums", "known_error": "In our tests of r²SCAN, 11 of 136 crystals with a measured structure had an imaginary mode, and in 7 crystals whose lowest mode was at 20i to 73i cm⁻¹, VASP's lay within 9 cm⁻¹ of it."}, "notes": ["The force constants are from frozen waves at 8 distinct wavevectors, on a superlattice that is at least 8 Å across.", "The LO–TO splitting is from Born charges and ε∞ found by perturbation theory in our DFT code with r²SCAN.", "The optical frequencies at Γ are without the shift of the longitudinal modes.", "The zone's boundary is listed only where a wave doubles the cell.", "The dispersion's lines are in the reciprocal axes of the conventional cell, and run from Γ up to the wave that doubles the primitive cell. A point with * is interpolated, which is least sure for the lowest branches, and can make a real mode imaginary. At ζ = 0 the longitudinal modes have their shift for that direction. On a superlattice under 10 Å across, a low mode with * can be off by half or more, as one was in our test of HfVGe.", "A negative frequency is an imaginary one.", "Wavevectors q are in the reciprocal axes of the conventional cell.", "The remaining notes are on the crystal's structure and ground state.", "The gap in r²SCAN+rVV10 is typically 20 to 30% too narrow, by our tests."], "caution": "Some of these results are doubtful; see the notes after them.", "values": {"has_imaginary_modes": true, "most_imaginary_frequency_cm-1": -33, "most_imaginary_at": "q = (0, 1/2, 0)", "highest_frequency_cm-1": 602, "optical_frequencies_at_gamma_cm-1": [32, 55, 56, 80, 96, 131, 148, 192, 219, 224, 244, 307, 369, 405, 411, 494, 522, 555], "highest_longitudinal_frequency_at_gamma_cm-1": 573, "frequencies_at_zone_boundary_cm-1": {"q = (0, 1/2, 0)": [-33, 38, 51, 56, 69, 74, 84, 100, 132, 154, 194, 214, 215, 232, 322, 375, 407, 411, 495, 516, 555], "q = (0, 0, 1/2)": [17, 29, 34, 43, 48, 53, 65, 99, 133, 149, 192, 219, 224, 245, 307, 373, 406, 411, 494, 522, 555], "q = (0, 1/2, 1/2)": [24, 38, 42, 56, 62, 76, 87, 101, 132, 154, 193, 213, 217, 229, 322, 375, 406, 411, 495, 516, 555], "q = (1/2, 1/2, 0)": [35, 69, 73, 87, 90, 96, 101, 126, 145, 150, 201, 206, 208, 226, 321, 324, 369, 447, 455, 517, 590], "q = (1/2, 0, 0)": [37, 46, 69, 84, 93, 96, 104, 133, 148, 158, 180, 204, 210, 241, 307, 319, 366, 449, 455, 522, 602], "q = (1/2, 0, 1/2)": [40, 58, 74, 81, 89, 93, 104, 133, 149, 157, 180, 204, 210, 241, 306, 319, 367, 449, 455, 522, 601], "q = (1/2, 1/2, 1/2)": [49, 61, 77, 83, 86, 97, 102, 127, 147, 149, 200, 206, 208, 226, 321, 324, 369, 447, 455, 517, 590]}, "dispersion_cm-1": {"(ζ, 0, 0)": {"ζ = 0": [0, 0, 0, 32, 55, 55, 80, 96, 131, 148, 192, 219, 224, 244, 307, 369, 405, 411, 493, 522, 572], "ζ = 1/24*": [-6, 10, 16, 36, 54, 57, 80, 96, 131, 149, 192, 213, 230, 244, 307, 369, 401, 414, 493, 522, 572], "ζ = 1/8*": [14, 23, 43, 53, 60, 64, 81, 96, 130, 150, 190, 196, 241, 245, 307, 368, 384, 422, 490, 522, 576], "ζ = 1/4*": [30, 34, 58, 74, 82, 85, 92, 114, 127, 153, 170, 188, 243, 251, 307, 355, 368, 429, 482, 522, 588], "ζ = 3/8*": [36, 43, 66, 81, 89, 95, 102, 128, 152, 157, 164, 183, 238, 242, 307, 329, 367, 438, 468, 522, 598], "ζ = 1/2": [37, 46, 69, 84, 93, 96, 104, 133, 148, 158, 180, 204, 210, 241, 307, 319, 366, 449, 455, 522, 602]}, "(0, ζ, 0)": {"ζ = 0": [0, 0, 0, 32, 55, 56, 80, 97, 131, 149, 195, 219, 225, 249, 314, 374, 405, 411, 493, 522, 555], "ζ = 1/8*": [3, 18, 31, 37, 54, 62, 77, 96, 131, 147, 197, 218, 224, 246, 315, 374, 406, 411, 494, 521, 555], "ζ = 1/4*": [-8, 35, 40, 48, 61, 67, 75, 104, 128, 144, 199, 217, 221, 240, 318, 375, 406, 411, 494, 519, 555], "ζ = 3/8*": [-26, 38, 49, 55, 67, 69, 78, 108, 129, 148, 197, 215, 217, 234, 321, 375, 406, 411, 495, 517, 555], "ζ = 1/2": [-33, 38, 51, 56, 69, 74, 84, 100, 132, 154, 194, 214, 215, 232, 322, 375, 407, 411, 495, 516, 555]}, "(0, 0, ζ)": {"ζ = 0": [0, 0, 0, 32, 55, 55, 80, 96, 136, 149, 192, 219, 225, 245, 307, 372, 406, 411, 493, 522, 555], "ζ = 1/8*": [5, 10, 14, 32, 54, 55, 78, 97, 136, 149, 192, 219, 225, 245, 307, 372, 406, 411, 493, 522, 555], "ζ = 1/4*": [11, 19, 27, 34, 51, 55, 74, 98, 135, 149, 192, 219, 225, 245, 307, 372, 406, 411, 494, 522, 555], "ζ = 3/8*": [15, 26, 34, 39, 48, 55, 69, 99, 134, 149, 192, 219, 224, 245, 307, 373, 406, 411, 494, 522, 555], "ζ = 1/2": [17, 29, 34, 43, 48, 53, 65, 99, 133, 149, 192, 219, 224, 245, 307, 373, 406, 411, 494, 522, 555]}}, "density_of_states": {"bin_width_cm-1": 40, "percent_of_modes": [5, 17, 14, 12, 8, 7, 4, 3, 4, 6, 4, 3, 5, 3, 4, 0], "percent_imaginary": 0.3}, "mean_frequency_cm-1": null, "zero_point_energy_meV_per_atom": null, "vibrational_entropy_J_per_K_mol_atoms": null, "isochoric_heat_capacity_J_per_K_mol_atoms": null}, "structure": {"cell": {"a": 4.471, "b": 4.631, "c": 8.088, "alpha": 104.14, "beta": 88.26, "gamma": 100.81}, "sites": [["As", "1a", 0, 0, 0], ["S", "1a", 0.0301, 0.2191, 0.7771], ["S", "1a", 0.0584, 0.71, 0.3356], ["S", "1a", 0.3819, 0.7096, 0.5149], ["S", "1a", 0.6662, 0.4283, 0.3858], ["S", "1a", 0.7462, 0.5144, 0.869], ["F", "1a", 0.375, 0.9183, -0.0148]], "relaxed_in": "r²SCAN+rVV10", "starting_structure": "a calculated one from the Alexandria database"}, "ground_state": {"method": "r²SCAN+rVV10", "program": "our DFT code", "energy_above_hull_meV_per_atom": 101, "magnetic_order": "none"}, "notes_on_the_results": {"notes": ["There are imaginary modes at 1 of the 8 wavevectors that were calculated. The lowest calculated mode is 33i cm⁻¹ at q = (0, 1/2, 0). It has 90% of its kinetic energy on S. S moves furthest. So the crystal would distort at 0 K, unless zero-point motion prevents it. Heat can make such a structure stable, which harmonic phonons can't show.", "The sums over the modes don't count as values, since they need every mode to be real. With every imaginary mode, which is 0.3% of all, taken as a real one of the same size, the sums over the zone give a mean frequency of 227 cm⁻¹, a zero-point energy of 42.2 meV per atom, and at 298 K an entropy of 32.4 and a heat capacity of 21.8 J/(K·mol of atoms). The lowest gap in the spectrum runs from 251 to 306 cm⁻¹."]}, "run_times": {"this_property": ["Our DFT code, r²SCAN+rVV10 single point, 190 runs: from 4 s (7 atoms, 192 k-points) to 28 s (14 atoms, 96 k-points) on 16 vCPUs, summing to 48 min.", "Our DFT code, r²SCAN DFPT permittivity and Born charges with their ground state (7 atoms, 168 k-points, further k-points of its own for the field's response): 42 s on 16 vCPUs (Intel Xeon).", "phonopy, phonon spectrum and thermal properties from given force constants (7 atoms): 2 s on 4 vCPUs (AMD EPYC).", "phonopy, phonon density of states from given force constants (7 atoms): 2 s on 4 vCPUs (AMD EPYC).", "phonopy, phonon dispersion from given force constants (7 atoms): 1 s on 4 vCPUs (AMD EPYC).", "Together these used 13 vCPU-hours."]}}